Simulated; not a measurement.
{"formula": "CuZn2GaSe4", "space_group": "I-42m", "property": "Pockels effect", "method": {"name": "r²SCAN perturbation theory for χ⁽²⁾, the Raman tensors, the Born charges and the vibrations at Γ, in a clamped cell at 0 K and at low optical frequency", "program": "The DFT code, with our own scripts for combining those by Veithen, Gonze and Ghosez's formula", "known_error": "In our tests on three crystals whose gaps in r²SCAN are under 1.5 eV, CdSe's r was 0.9 times the measured one, GaAs's 1.4 times, and CuCl's had the wrong sign."}, "notes": ["r is in Voigt's notation, with x, y and z along a, b and c. Symmetry gives the entries that aren't listed, and all change sign in the inverted crystal.", "Each largest value is over all polarisations of the light and directions of the field. The field's sense, which isn't given, is the one that makes r positive, and its parts' signs follow that.", "A field E changes the refractive index n by −n³rE/2.", "Where copper's 3d shell is filled, it lies too high in r²SCAN, which tends to make the gap far too narrow, so the electrons' response may be several times too large.", "The remaining notes are on the crystal's structure and ground state.", "r²SCAN puts Cu's and Ag's filled d levels too high, so such a compound's gap is typically 0.6 to 1.1 eV too narrow, and can close."], "values": {"largest_r_pm_per_V": 2.94, "largest_n3r_pm_per_V": 62.6, "largest_n3r_over_the_permittivity_along_the_field_pm_per_V": 6.01, "of_the_largest_r": {"light_polarised": "at θ = 56° from z and φ = 45° from x", "field": "at θ = 52° from z and φ = 45° from x", "electrons_part_pm_per_V": 2.5, "ions_part_pm_per_V": 0.44, "clamped_permittivity_along_the_field": 10.4, "vibrations_that_give_most": [{"frequency_cm-1": 177, "part_pm_per_V": 0.25, "kinetic_energy": "39% on Cu, 38% on Se and 15% on Ga"}, {"frequency_cm-1": 206, "part_pm_per_V": 0.22, "kinetic_energy": "53% on Se and 40% on Zn"}, {"frequency_cm-1": 242, "part_pm_per_V": -0.19, "kinetic_energy": "50% on Ga and 50% on Se"}]}, "r_pm_per_V": {"r63": -2.61, "r41": -2.51}, "electrons_parts_pm_per_V": {"r63": -2.14, "r41": -2.18}, "ions_parts_pm_per_V": {"r63": -0.47, "r41": -0.33}, "refractive_indices_for_light_polarised": {"across c": 2.781, "along c": 2.757}}, "structure": {"cell": {"a": 5.64, "c": 11.201}, "sites": [["Cu", "2a", 0, 0, 0], ["Zn", "4d", 0, 0.5, 0.25], ["Ga", "2b", 0, 0, 0.5], ["Se", "8i", 0.2492, 0.2492, 0.1225]], "relaxed_in": "r²SCAN", "starting_structure": "a calculated one from the Materials Project"}, "ground_state": {"method": "r²SCAN", "program": "dft", "energy_above_hull_meV_per_atom": 4, "magnetic_order": "none"}, "notes_on_the_results": {"notes": ["The electrons' response keeps r²SCAN's own gap, which is about 1.0 eV on its k-mesh, though a mesh can miss the band edges. The cell is clamped, as above its acoustic resonances, so the part that a piezoelectric strain adds is left out.", "The product n³r is largest for about the same light and field as r.", "The ratio of n³r to the clamped permittivity along the field is largest for about the same light and field as r."]}, "run_times": {"this_property": ["r²SCAN DFPT Raman tensors and χ⁽²⁾ with their ground state, 2 runs (8 atoms): 10 min (4×4×4 k-mesh, 8×8×8 k-mesh for the field's response in a reduced basis) and 97 min (6×6×6 k-mesh, 1,200-point k-mesh for the field's response in a reduced basis) on 16 vCPUs.", "r²SCAN DFPT Γ-point phonons, permittivity and Born charges with their ground state (8 atoms, 147 k-points, 256-point k-mesh for the field's response in a reduced basis): 5.0 min on 16 vCPUs (AMD EPYC).", "r²SCAN DFPT permittivity and Born charges with their ground state (8 atoms, 600 k-points, 1,152-point k-mesh for the field's response in a reduced basis): 11 min on 16 vCPUs (AMD EPYC).", "Together these used 33 vCPU-hours."]}}